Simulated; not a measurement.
{"formula": "NdScO3", "space_group": "Pnma", "property": "relaxed structure and ground state", "method": {"name": "optB88-vdW", "program": "VASP 6.6.1", "in_general": "The crystal is relaxed with density functional theory in VASP, a plane-wave PAW code, using optB88-vdW, a nonlocal van der Waals functional, with spin. DFT starts from a learned potential's guess (PET-MAD or PET-OMat) where that lies near the starting structure, and from the starting structure too where the guess goes far. A few collinear magnetic orders are tried wherever a moment survives, and the relaxation keeps the starting symmetry unless such an order lowers it. All this is at 0 K, for perfectly ordered crystals, without zero-point energy, spin–orbit coupling or a Hubbard U. VASP gives the energies, forces and stresses, and our own optimiser moves the atoms and the cell, with the stress corrected for the finite cutoff.", "caveats": ["Holding 4f in the core can leave false steps in formation energy against La and Lu, which keep it in the valence. We haven't measured them in optB88-vdW. A frozen 4f shell overstates the lanthanides' contraction. In our r²SCAN tests against measured cells, insulators' volumes were typically 2% too large with Pr or Nd and 1 to 2% too small with Dy to Tm, against 0.5% too large with Y, La or Lu.", "Our PAW files hold the 4f electrons of Nd in the core, as those of a trivalent ion, so its 4f moments and levels are left out unless a method treats that shell by name."]}, "notes": ["Nd is calculated as trivalent, with its 4f electrons held in the core, so their moment and levels are left out.", "Holding 4f in the core can leave false steps in formation energy against La and Lu, which keep it in the valence. We haven't measured them in optB88-vdW. A frozen 4f shell overstates the lanthanides' contraction. In our r²SCAN tests against measured cells, insulators' volumes were typically 2% too large with Pr or Nd and 1 to 2% too small with Dy to Tm, against 0.5% too large with Y, La or Lu."], "values": {"volume_Å3_per_atom": 13.06, "density_g_per_cm3": 6.03, "formation_energy_eV_per_atom": -3.795, "band_gap_eV": 4.35, "least_direct_gap_eV": 4.35, "magnetic_order_without_4f_moments": "none"}, "structure": {"cell": {"a": 5.818, "b": 8.031, "c": 5.59}, "sites": [["Nd", "4c", 0.0569, 0.25, 0.4848], ["Sc", "4a", 0, 0, 0], ["O", "4c", 0.4603, 0.25, 0.6083], ["O", "8d", 0.1997, 0.557, 0.6982]], "relaxed_in": "optB88-vdW", "starting_structure": "a measured one from the Crystallography Open Database", "before_relaxation": {"space_group": "Pnma", "cell": {"a": 5.777, "b": 8.007, "c": 5.581}, "sites": [["Nd", "4c", 0.0526, 0.25, 0.4872], ["Sc", "4a", 0, 0, 0], ["O", "4c", 0.4573, 0.25, 0.6056], ["O", "8d", 0.1961, 0.5573, 0.6983]]}}, "measured": ["Measured at an unlisted temperature: a = 5.777 Å, b = 8.007 Å and c = 5.581 Å (Liferovich and Mitchell, Journal of Solid State Chemistry 177, 2188, 2004; COD 1532827). The relaxed volume is 1.2% larger. In the measured cell, the relaxed fractional coordinates put every atom within 0.03 Å of its measured place."], "notes_on_the_results": {"notes": ["Relaxed NdScO₃: space group Pnma, 20 atoms in the primitive cell, 13.06 Å³ per atom, 6.03 g/cm³", "Neighbours: Nd has 8 O at 2.34 to 2.86 Å [1 more O at 3.36 Å]. Sc has 6 O (2 at 2.10, 2 at 2.11 and 2 at 2.12 Å) [ScO₆ octahedron]. O1 has 2 Sc at 2.11 Å (144° apart) and 2 Nd at 2.34 and 2.45 Å. O2 has 2 Sc at 2.10 and 2.12 Å (146° apart) and 3 Nd (1 at 2.38, 1 at 2.64 and 1 at 2.86 Å). The shortest Nd–Sc distance is 3.27 Å and Nd–Nd 3.92 Å.", "Formation energy: −3.795 eV per atom, from double hcp Nd (space group P6_3/mmc), hcp Sc (space group P6_3/mmc) and O₂ molecules.", "Magnetism: no moments survive from a start with parallel spins. Nd's 4f moment is left out, since its 4f electrons are held in the core.", "Band gap (optB88-vdW): 4.35 eV, direct, at Γ."]}, "run_times": {"this_calculation": ["The learned potential PET-OMat, first guess at the structure, which DFT may not use (20 atoms): 8 s on 4 vCPUs (AMD EPYC).", "VASP, optB88-vdW single point, 2 runs (20 atoms): 84 s (24 k-points, spin-polarised, light settings) and 99 s (90 k-points) on 32 vCPUs (AMD EPYC).", "The learned potential PET-OMat, finite-difference Hessian to precondition DFT's relaxation (20 atoms): 14 s on 4 vCPUs (AMD EPYC).", "VASP, optB88-vdW relaxation (20 atoms, 24 k-points, 3 steps): 3.5 min on 32 vCPUs (AMD EPYC).", "VASP, optB88-vdW single point with band energies (20 atoms, 36 k-points, bands at 76 k-points): 2.9 min on 32 vCPUs (AMD EPYC).", "Together these used 5.1 vCPU-hours."]}}